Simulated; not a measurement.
{"formula": "MgSnN2", "space_group": "Pna2_1", "property": "point defect", "of": {"defect": "Sn vacancy"}, "method": {"name": "r²SCAN supercell at one k-point, searched from several starting structures in PBEsol, corrected for its size, and set against HSE06's band edges", "program": "VASP 6.6.1, with our DFT code for the band edges and the permittivity, and pydefect 0.10.1 for the correction", "known_error": "This sort of defect wasn't checked systematically, but donors' levels deeper than 0.1 eV were 0.4 eV from measured ones on average, and anion vacancies' 0.6 eV; formation energies were 0.5 eV off for Schottky and Frenkel pairs, nearly all in halides, and a like calculation of neutral oxygen vacancies was 0.8 eV off."}, "notes": ["Charges from +4 to −4 were calculated, in a supercell of 64 atoms whose images lie 10.6 Å apart. There, at one mean-value k-point, away from Γ, VASP relaxed 70 defect structures with PBEsol, and then, with r²SCAN, the best at each charge that the defect held. A relaxation stops, often at its first step in the second functional, once it is predicted to gain under 4 meV more in the first or 8 meV in the second, and that gain is counted. One that runs out of steps may have up to 50 meV left. The size correction (after Kumagai and Oba) uses a static permittivity of 8.8 to 10.4 by axis.", "At a charge of −2 or above, the vacancy's holes can bond the anions around it in many ways. So further starting structures brought those anions together, or moved one towards the empty site. The most promising new structures, if any, were also relaxed in r²SCAN, and count where it finds them clearly lower. A still lower one isn't ruled out.", "The remaining notes are on the crystal's structure and ground state.", "The gap in r²SCAN is typically 20 to 30% too narrow, by our tests."], "caution": "Some of these results are doubtful; see the notes after them.", "structure": {"cell": {"a": 5.913, "b": 6.878, "c": 5.477}, "sites": [["Mg", "4a", 0.0831, 0.1246, 0], ["Sn", "4a", 0.0834, 0.6257, 0.0029], ["N", "4a", 0.0788, 0.6221, 0.382], ["N", "4a", 0.0852, 0.1276, 0.3843]], "relaxed_in": "r²SCAN", "starting_structure": "a calculated one from the Materials Project"}, "values": {"host_band_gap_eV": 2.27, "stable_charges": null, "transition_levels": [{"charges": "+3/+2", "above_valence_band_eV": 0.42, "below_conduction_band_eV": 1.85}, {"charges": "+2/+1", "above_valence_band_eV": null, "below_conduction_band_eV": null}, {"charges": "+1/0", "above_valence_band_eV": null, "below_conduction_band_eV": null}], "formation_energy_with_fermi_level_at_valence_band_top_eV": {"+4": 2.73, "+3": 2.71, "+2": 3.13, "+1": null, "0": 6.04, "-1": 8.67, "-2": 11.38}, "formation_energy_with_fermi_level_in_mid_gap_eV": null, "growth_for_these_energies": {"chemical_potentials_from_elements_at_0_K_eV": {"Sn": 0.0}, "in_equilibrium_with": ["elemental Sn", "solid Mg₃N₂ from the Materials Project"]}, "unpaired_electrons": {"+3": 1, "+2": 0, "+1": 1, "0": 0}}, "ground_state": {"method": "r²SCAN", "program": "our DFT code", "energy_above_hull_meV_per_atom": 0, "magnetic_order": "none"}, "notes_on_the_results": {"notes": ["Aligned by the mean electrostatic potential, HSE06's valence-band top lies 0.54 eV below r²SCAN's, and its conduction-band bottom 0.13 eV above r²SCAN's, whose gap is 1.59 eV with the supercell's settings. These values leave out spin–orbit coupling, which hardly changes the ground state's gap. Unless it is said below, a deep level stays put while those edges move, so its depth changes by that edge's shift.", "The charges' crossing (+2/0) lies 1.45 eV above the valence-band top. No negative state was found to be stable in the gap (though the crossing (0/−1) lies only 0.36 eV inside the conduction band).", "At a charge of 0, one N atom nearby moves 2.5 Å, into the empty site, and then has 2 N at 1.33 Å. At a charge of +2, one N atom nearby moves 2.8 Å, into the empty site, and then has 3 N at 1.37 Å. At a charge of +3, with one unpaired electron and 65% of the atoms' spin on one Sn and two N, one N atom nearby moves 2.7 Å, into the empty site, and then has 3 N at 1.36 to 1.39 Å. At a charge of +1 the defect has the localised electron. 37% of its orbital is on one N, with 37% in all on three more N nearby. The first N's 3 bonds to Mg, of 2.94 to 3.08 Å, change by between −0.02 and +0.04 Å, and its bond to Sn, of 3.04 Å, shortens by 0.02 Å.", "By these energies the crystal can't form from N₂ at 1000 K and 1 bar (−1.03 eV for N), so the growth that needs the least of that gas is taken, whether or not it is the best.", "The following capture's numbers are only for information, and aren't settled, since the energy of one of its two charges isn't. At a charge of +1 the defect can capture a hole from the valence-band top, which frees 1.33 eV. The atoms then move, by 1.6 amu^½ Å in mass-weighted distance, and give 0.64 eV to phonons, so the emission peaks at 0.69 eV. Of that relaxation, 0.14 eV is the correction for the cell's size, mostly for the ions' polarisation beyond it. The motion and its forces are only those within the cell. By the forces that set off that motion, the phonons' mean energy is 79 meV, and so the Huang–Rhys factor is 8.2. That makes the band 0.53 eV wide at half its height in the cold, and 0.56 eV at 300 K. The two states' parabolas cross 0.18 eV up, which is the classical barrier to capture without light. Any error in HSE06's gap passes into these energies.", "At a charge of +1 the electron is loosely trapped. In our tests such ones came out up to 1.1 eV deeper than in HSE06, so that charge's energy and levels aren't settled. That charge may be the lowest in mid-gap, so the energy there isn't settled. With the Fermi level at the conduction-band bottom, Mg on Sn's site and a distant vacancy of Mg together cost 0.6 eV less, so there this vacancy may turn into such a pair.", "These numbers aren't settled, and are only for information. The charges that came out stable are +3, +2, +1 and 0. With the Fermi level at the valence-band top, the formation energy came out at 4.46 eV at a charge of +1. A localised carrier's energy is from an orbital of the distorted cell without it, and moves with its band edge from r²SCAN to HSE06. Counted from the valence-band top, the runs put the level (+2/+1) at 1.33 eV and the level (+1/0) at 1.58 eV. In mid-gap the formation energy came out at 5.40 eV.", "With the Fermi level at the valence-band top, the formation energy is 14.13 eV at a charge of −3 and 17.39 eV at −4. By these runs those charges are never stable, and in a larger cell the defect may not keep them.", "At a charge of +4, where it isn't stable, the last carriers may be the band's own, which only so small a cell holds near the defect. The size correction reaches 1.8 eV, so the energy at a charge of +4 and −2 is less sure. The level (+3/+2) lies inside r²SCAN's own valence band, and would leave the gap if it moved with that edge to HSE06's. At a charge of +2 and +3 it has in effect become N on Sn's site beside a vacancy of N. No barrier to that change was calculated, so a plain vacancy may persist, with other levels. Only the nearest neighbours are listed, so longer bonds may be left out."]}, "run_times": {"this_property": ["Our DFT code, r²SCAN single point (16 atoms, 48 k-points): 25 s on 4 vCPUs (AMD EPYC 7R43).", "Our DFT code, HSE06 single point (16 atoms, 54 k-points): 64 s on 16 vCPUs (Intel Xeon).", "Our DFT code, r²SCAN single point with band energies (16 atoms, 108 k-points, bands at 4 k-points): 27 s on 4 vCPUs (Intel Xeon Platinum 8488C).", "Our DFT code, r²SCAN DFPT Γ-point phonons, permittivity and Born charges with their ground state (16 atoms, 72 k-points, 294-point k-mesh for the density and further k-points of its own for the field's response): 64 s on 16 vCPUs (AMD EPYC).", "pydefect, finite-size charge corrections, 75 runs: 2 to 3 s each on 4 vCPUs, summing to 2.7 min.", "Its runs, timed or not, include those on the perfect crystal, and any on an element, but not those behind its hull of competing phases."]}}